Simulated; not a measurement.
{"formula": "FeAsO4", "space_group": "P-1", "property": "band gap", "method": {"name": "HSE06, without phonons or spin–orbit coupling", "program": "dft", "known_error": "In our tests on 44 magnetic insulators of 3d metals, HSE06 missed the measured gap, mostly an edge of absorption, by 0.7 eV on average, and was usually too wide."}, "notes": ["Whether the gap is direct is judged in the zone of the magnetic cell, which is twice as large as the crystal's primitive cell and folds its bands.", "Excitations within a partly filled d shell can absorb light far below this gap.", "The remaining notes are on the crystal's structure and ground state.", "r²SCAN+U can choose the wrong magnetic order, or give one to a crystal that really has none."], "values": {"band_gap_eV": 4.22, "gap_type": "indirect", "least_direct_gap_eV": 4.25, "sizes_of_the_largest_moments_within_atomic_spheres_μB": {"Fe": 3.93, "O": 0.12}}, "measured": ["Measured on FeAsO4 (P21/c): ordered moment 4.01 μB (for Fe, 4.2 K, time-of-flight neutron powder diffraction)."], "structure": {"cell": {"a": 5.308, "b": 5.394, "c": 6.503, "alpha": 72.18, "beta": 86.59, "gamma": 68.7}, "sites": [["Fe", "2i", 0.2066, 0.2616, 0.2009], ["As", "2i", 0.167, 0.1323, 0.725], ["O", "2i", 0.0834, 0.3593, 0.8774], ["O", "2i", 0.1087, 0.9446, 0.293], ["O", "2i", 0.2594, 0.2873, 0.4846], ["O", "2i", 0.4223, 0.844, 0.865]], "relaxed_in": "r²SCAN+U (U = 2.5 eV on Fe)", "starting_structure": "a guess, made by putting other elements into another crystal's structure, and relaxing or resizing it with learned potentials"}, "ground_state": {"method": "r²SCAN+U", "program": "dft", "energy_above_hull_meV_per_atom": 0, "band_gap_eV": 3.07, "magnetic_order": "antiferromagnetic"}, "run_times": {"this_property": ["HSE06 single point with band energies (24 atoms, 24 k-points, bands at 7 k-points, spin-polarised): 66 s on 16 vCPUs (AMD EPYC)."]}}